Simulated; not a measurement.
{"formula": "La3PdZn3", "space_group": "Imm2", "property": "magnetic ground state among collinear orders", "method": {"name": "r²SCAN", "program": "dft", "known_error": "On metals with no moment on V to Ni or in an f shell in our tests, it told rightly whether a magnet has a net moment or is an antiferromagnet in 4 of 7, gave moments to 7 of 18 that have no magnetic order, and made weak magnets' moments several times too large. Its competing phases and elements may have used any of our builds. Put on one zero, their energies agreed within 0.13 meV per atom in nine of ten, but about one magnetic run in fifty ended in another state."}, "notes": ["The moments are spins alone, and a site's is that within a sphere whose radius is about 0.4 of its atom's shortest bond.", "A label such as La1 counts that element's sites, in the structure's order.", "The polarisation is averaged over about 0.1 eV."], "caution": "Some of these results are doubtful; see the notes after them.", "values": {"magnetic_order": "ferromagnetic", "kind_of_order_is_decided_in_this_method": false, "net_moment_μB_per_formula_unit": 0.2, "magnetisation_T": 0.013, "site_moments_μB": {"La1": 0.05, "La2": 0.06}, "spin_polarisation_at_fermi_level_percent": 6}, "structure": {"cell": {"a": 3.891, "b": 4.547, "c": 19.943}, "sites": [["La", "2a", 0, 0, 0], ["La", "2a", 0, 0, 0.372], ["La", "2b", 0, 0.5, 0.1781], ["Pd", "2b", 0, 0.5, 0.6168], ["Zn", "2a", 0, 0, 0.5462], ["Zn", "2a", 0, 0, 0.817], ["Zn", "2b", 0, 0.5, 0.7483]], "relaxed_in": "r²SCAN", "starting_structure": "a calculated one from the Alexandria database"}, "ground_state": {"method": "r²SCAN", "program": "dft", "energy_above_hull_meV_per_atom": 37}, "notes_on_the_results": {"notes": ["The magnetic order is undecided, since a rougher run with opposed spins, which are slight within the atomic spheres, ended near or below parallel spins and wasn't followed up. The values are for the lowest of the other states. DFT often gives a metal weak moments that the real one lacks, so this one's may not be real.", "No state is clearly lower than this one, of those found from seven collinear starts. One rougher run, whose opposed spins are slight within the atomic spheres, ended 0.9 meV per magnetic atom above parallel spins, and isn't counted among the other states. The atoms that count as magnetic here are 2/3 of the La."]}}